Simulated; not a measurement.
{"formula": "CsCoOsP2", "space_group": "I-4m2", "property": "Mössbauer parameters", "of": {"nucleus": "189Os"}, "method": {"name": "r²SCAN", "program": "dft", "known_error": "These runs use's own PAW data, which differ from the ground state's."}, "notes": ["The parameters are for atoms at rest. Velocities are for the γ ray of 36.2 keV. The coupling is eQVzz, for the ground level's tabulated quadrupole moment Q of +860 mb (Stone, IAEA, INDC(NDS)-0833, 2021).", "The isomer shift is against a source of ¹⁸⁹Ir, from the density at the nucleus by a straight line that is fitted to the measured shifts of 5 sites. So few sites, none of them in an alloy, make the known error itself unsure, and three of them are complex ions, which we calculated in salts of our own choice. We haven't compared this nucleus's calculated couplings with measured ones.", "Spin–orbit coupling is left out, which can move the gradients at and beside Os. In our tests it moved some heavy elements' by next to nothing, and Bi's in Bi₂Se₃ by over half."], "values": {"sites": {"Os": {"isomer_shift_mm_per_s": -0.29, "quadrupole_coupling_mm_per_s": 12.81, "Vzz_1e21_V_per_m2": 18.0, "asymmetry": 0, "Vzz_axis": "along c"}}}, "structure": {"cell": {"a": 3.83, "c": 14.629}, "sites": [["Cs", "2a", 0, 0, 0], ["Co", "2c", 0, 0.5, 0.25], ["Os", "2d", 0, 0.5, 0.75], ["P", "4e", 0, 0, 0.3334]], "relaxed_in": "r²SCAN", "starting_structure": "a calculated one from the Open Quantum Materials Database"}, "ground_state": {"method": "r²SCAN", "program": "dft", "energy_above_hull_meV_per_atom": 0, "magnetic_order": "none"}, "notes_on_the_results": {"notes": ["By Löwdin's projections in the DFT code, Os's d orbitals hold 7.17 electrons, and dxy + dx²−y² − (dxz + dyz)/2 − dz² is −0.29, with z along the axis of Vzz. These counts move charge from anions to cations, so they compare only between sites with like neighbours, and to about 0.03 electron. A positive imbalance makes Vzz more positive, but uneven p orbitals, which aren't counted, often outweigh it."]}, "run_times": {"this_property": ["r²SCAN single point with electric field gradients (5 atoms, 3,888 k-points): 60 s on 4 vCPUs (Intel Xeon).", "r²SCAN single point with electric field gradients on a coarser k-mesh as a check (5 atoms, 1,728 k-points): 24 s on 4 vCPUs (Intel Xeon).", "r²SCAN single point (5 atoms, 800 k-points): 14 s on 4 vCPUs (Intel Xeon).", "Together these used 6.5 vCPU-minutes."]}}